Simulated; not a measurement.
{"formula": "CaMnN3", "space_group": "Cmcm", "property": "magnetic moments under pressure", "method": {"name": "r²SCAN, from cells of slightly less and more volume with the shape and atoms relaxed, at 0 K", "program": "dft", "known_error": "In our tests of r²SCAN on three strongly magnetic metals, the net moment's fall with pressure was within 12% of the measured one in two of them, but three times too small in YFe₂, and in 29 crystals whose d ln m/d ln V was 1 or more, another meta-GGA found no magnetic order in half, and typically differed by a factor of two in the rest."}, "notes": ["The remaining notes are on the crystal's structure and ground state.", "r²SCAN can give a metal moments that are too large, or that the real one lacks, and can choose the wrong order."], "caution": "Some of these results are doubtful; see the notes after them.", "structure": {"cell": {"a": 3.996, "b": 11.391, "c": 5.539}, "sites": [["Ca", "4c", 0, 0.3782, 0.25], ["Mn", "4c", 0, 0.0954, 0.25], ["N", "4a", 0, 0, 0], ["N", "8g", 0.1565, 0.6992, 0.25]], "relaxed_in": "r²SCAN", "starting_structure": "a calculated one from the Alexandria database"}, "values": {"log_moment_slope_with_log_volume": 2.02, "hydrostatic_bulk_modulus_GPa": 96.5}, "ground_state": {"method": "r²SCAN", "program": "dft", "energy_above_hull_meV_per_atom": 159, "magnetic_order": "antiferromagnetic"}, "notes_on_the_results": {"notes": ["With 2% less and more volume (steps of 0.02 in ln V), and the shape and atoms relaxed, in the same magnetic order, the pressure changes by +2.01 and −1.85 GPa, which is a bulk modulus of 96.5 GPa. Each 1% of volume changes a by 0.21%, b by 0.34% and c by 0.46%.", "The integral of the spin density's size, which is 0.47 μB per atom, changes by −4.05% when squeezed and by +4.03% when stretched, so d ln m/d ln V is 2.02.", "Its elastic constants didn't settle whether the structure is mechanically stable, and these results are for it with its symmetry kept.", "The remaining notes are on the crystal's structure and ground state.", "Without a U, r²SCAN may turn an insulating nitride with moments into a metal: in our tests HSE06 opened a gap of over 0.3 eV in 12 of 40 such metals."]}, "run_times": {"this_property": ["r²SCAN relaxation in a fixed cell, 6 runs (10 atoms, 756 k-points, spin-polarised): from 40 s (5 steps) to 95 s (4 steps) on 16 vCPUs, summing to 6.5 min."]}}